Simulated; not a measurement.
{"material": "Al0.67Sc0.33N with compensating vacancies on 2.08% of the cation sites and compensating vacancies on 2.08% of the N sites, stress-free", "wanted": "its permittivity, stiffness and piezoelectric constants", "series": ["Wurtzites with 1 anion vacancy and 1 cation vacancy, in a cell of 48 formula units, stress-free: the host changes", "Al0.67Sc0.33N with n anion vacancies and n cation vacancies, in a cell of 48 formula units, stress-free: the number n changes"], "method": "Plane-wave PAW DFT in our DFT code, at 0 K, in a neutral periodic cell of 48 formula units, Al31Sc16N47, with a smooth cutoff centred at 570 eV (510 in HSE06). Structures were searched with the learned potential PET-MAD, and relaxed on the forces of r²SCAN+rVV10. The cations are in one fixed quasi-random arrangement. Vacancies and guest anions are on the lowest sites that a search of the stress-free phase found. The cell's a and c are relaxed, and it keeps its hexagonal shape. Values in r²SCAN, PBEsol, LDA and HSE06 are each relaxed again in that functional, on its own lattice. Gaps are between the last filled and the first empty level on four k-points that include Γ, after a search for lower electronic states. Optical permittivities and Born charges are by perturbation theory, on k-points that our DFT code refines. The ions' harmonic response, the stiffness and the Berry phases are by finite differences on the k-point (¼, ¼, ¼), and in HSE06 on those four points.", "definitions": "Permittivities are relative and at fixed strain, stiffnesses are at fixed field, and piezoelectric constants are the proper ones. All are those of one domain, with no part from moving walls, hopping defects or a change of phase. Axis 3 is c, from a cation to the anion that it bonds along c, and the tensors are averaged about it. d33f = e33/C33 and e31f = e31 − e33·C13/C33 are a clamped film's, kt² = e33²/(e33² + ε₀·ε33·C33), and the sound speed is the longitudinal one at open circuit. The effective polar frequency is that at which one vibration with all the Born charges' strength would give the ions' part of the permittivity. The shifts are means along axis 3, for a field or a strain along it, and linearity is tested only there. Coordinations are Hoppe's effective ones.", "known_errors": ["Mean errors of r²SCAN+rVV10 against measurements at room temperature, with marks that were set beforehand: undoped wurtzites' stiffness, 5% on 15 values (mark 10%); undoped wurtzites' piezoelectric constants, 17% on 6 values (mark 20%); undoped wurtzites' static permittivity, 8% on 5 values (mark 15%); AlScN's stiffness, 5% on 14 values (mark 10%) and 8% on 6 changes with doping (mark 50%); AlScN's piezoelectric constants e, 10% on 11 values (mark 20%) and 22% on 2 changes with doping (mark 50%); AlScN's piezoelectric constants d, 13% on 7 values (mark 30%); d33 in wurtzite alloys other than AlScN, 57% on 4 values (mark 30%), which misses; their gain in d33, 37% on 6 changes with doping (mark 50%); AlN alloys' coupling, 36% on 7 values (mark 30%) and 65% on 2 changes with doping (mark 50%), which misses; AlN alloys' sound speed, 6% on 5 values (mark 7%) and 20% on 3 changes with doping (mark 50%); AlN alloys' static permittivity, 19% on 8 values (mark 20%); wurtzites' optical permittivity, 12% on 11 values (mark 10%) and 37% on 5 changes with doping (mark 50%), which misses.", "For AlN and its alloys alone, the sizes were off by these amounts: static permittivity −35 to +15% (9 values); constants e −13 to +24% (14 values); constants d −22 to +28% (9 values); coupling −4 to +94% (7 values); stiffness −16 to +14% (19 values); optical permittivity −6 to −3% (3 values).", "Most alloys' measured values are films' or resonators', and laboratories differ by up to about half, so that error may not all be the method's. Strained films, GaN's piezoelectric constants and hosts other than AlN, GaN and ZnO weren't checked against measurements.", "Against denser k-meshes, in three alloys, the semilocal permittivities, stiffnesses and e33 moved by 0.2% at most, and the shears' e by under 2%.", "In 8 polar cells VASP, along our DFT code's patterns of shifts, differed on average by 12.6% in the ions' part of ε33, 1.2% in e33 and 0.3% in C33.", "In 12 nitride alloys, the standard deviation between two or three quasi-random arrangements was 0 to 8% in e33, 1 to 12% in d33f and 0 to 5% in ε33."], "phases": {"wurtzite": {"static_permittivity_33": {"r²SCAN+rVV10": 14.02, "r²SCAN": 13.95, "PBEsol": 15.25, "LDA": 15.15, "HSE06": 13.77}, "static_permittivity_11": {"r²SCAN+rVV10": 9.59, "r²SCAN": 9.61, "PBEsol": 10.18, "LDA": 10.0, "HSE06": 9.32}, "optical_permittivity_33": {"r²SCAN+rVV10": 5.31, "r²SCAN": 5.28, "PBEsol": 5.86, "LDA": 5.82, "HSE06": 5.0}, "optical_permittivity_11": {"r²SCAN+rVV10": 5.03, "r²SCAN": 5.0, "PBEsol": 5.48, "LDA": 5.45, "HSE06": 4.74}, "e33_C_per_m2": {"r²SCAN+rVV10": 2.62, "r²SCAN": 2.51, "PBEsol": 2.86, "LDA": 3.06, "HSE06": 2.63}, "e31_C_per_m2": {"r²SCAN+rVV10": -0.67, "r²SCAN": -0.63, "PBEsol": -0.69, "LDA": -0.73, "HSE06": -0.64}, "e15_C_per_m2": {"r²SCAN+rVV10": -0.21, "r²SCAN": -0.2, "PBEsol": -0.21, "LDA": -0.22, "HSE06": -0.2}, "d33_pm_per_V": {"r²SCAN+rVV10": 27.4, "r²SCAN": 24.5, "PBEsol": 39.2, "LDA": 45.0, "HSE06": 27.5}, "d31_pm_per_V": {"r²SCAN+rVV10": -9.4, "r²SCAN": -8.4, "PBEsol": -13.2, "LDA": -15.1, "HSE06": -9.4}, "d15_pm_per_V": {"r²SCAN+rVV10": -2.2, "r²SCAN": -2.1, "PBEsol": -2.3, "LDA": -2.3, "HSE06": -2.0}, "d33f_pm_per_V": {"r²SCAN+rVV10": 14.46, "r²SCAN": 13.49, "PBEsol": 18.36, "LDA": 19.69, "HSE06": 14.61}, "e31f_C_per_m2": {"r²SCAN+rVV10": -2.47, "r²SCAN": -2.27, "PBEsol": -2.94, "LDA": -3.3, "HSE06": -2.46}, "thickness_coupling_kt2_percent": {"r²SCAN+rVV10": 23.4, "r²SCAN": 21.5, "PBEsol": 28.0, "LDA": 31.0, "HSE06": 24.0}, "C33_GPa": {"r²SCAN+rVV10": 181, "r²SCAN": 186, "PBEsol": 156, "LDA": 155, "HSE06": 180}, "C11_GPa": {"r²SCAN+rVV10": 289, "r²SCAN": 288, "PBEsol": 273, "LDA": 286, "HSE06": 291}, "C12_GPa": {"r²SCAN+rVV10": 145, "r²SCAN": 141, "PBEsol": 142, "LDA": 152, "HSE06": 143}, "C13_GPa": {"r²SCAN+rVV10": 125, "r²SCAN": 122, "PBEsol": 122, "LDA": 130, "HSE06": 124}, "C44_GPa": {"r²SCAN+rVV10": 96, "r²SCAN": 95, "PBEsol": 91, "LDA": 96, "HSE06": 98}, "sound_speed_along_c_km_per_s": {"r²SCAN+rVV10": 8.45, "r²SCAN": 8.47, "PBEsol": 8.07, "LDA": 8.13, "HSE06": 8.46}, "gap_eV": {"r²SCAN+rVV10": 1.64, "r²SCAN": 1.7, "PBEsol": 1.41, "LDA": 1.4, "HSE06": 2.51}, "lattice_constants_A": {"r²SCAN+rVV10": [3.278, 4.961], "r²SCAN": [3.28, 4.981], "PBEsol": [3.287, 4.933], "LDA": [3.264, 4.873], "HSE06": [3.28, 4.961]}, "what_explains_them_in_r²SCAN+rVV10": {"c_over_a": 1.513, "mean_u": 0.4056, "least_and_most_buckling_of_a_column_A": [0.02, 0.63], "volume_per_cation_site_A3": 23.09, "density_g_per_cm3": 3.318, "by_element": {"Al": {"coordination": 3.9, "bond_A": 1.9, "bader_charge_e": 2.49, "born_charge_11_33_e": [2.61, 2.73], "shift_against_N_pm_per_MV_per_cm": 0.3, "shift_against_N_pm_per_percent_of_strain": 1.16}, "Sc": {"coordination": 4.0, "bond_A": 2.082, "bader_charge_e": 1.89, "born_charge_11_33_e": [3.01, 3.35], "shift_against_N_pm_per_MV_per_cm": 0.5, "shift_against_N_pm_per_percent_of_strain": 2.15}, "N": {"coordination": 3.7, "bond_A": 1.941, "bader_charge_e": -2.28, "born_charge_11_33_e": [-2.75, -2.94]}}, "largest_shear_stress_that_the_held_shape_leaves_GPa": 0.9, "vacancies'_and_guest_anions'_sites": [{"what": "cation vacancy", "bonded_sites": ["N", "N", "N", "vacancy"], "nearest_vacancy_A": 2.0}, {"what": "anion vacancy", "bonded_sites": ["Al", "Al", "Sc", "vacancy"], "nearest_vacancy_A": 2.0}], "effective_polar_frequency_11_33_per_cm": [599, 463], "ions'_part_of_the_permittivity_33": {"linear": 8.7, "between fields of ±1 MV/cm": 8.69}, "with_the_ions_clamped": {"e33_C_per_m2": -0.44, "C33_GPa": 347}, "ions'_part_of_e33_C_per_m2": {"linear": 3.06, "between strains of ±0.5%": 3.07}}}}, "changes": {"from": "AlN with Sc on 33.3% of the cation sites, stress-free", "the wurtzite phase's static permittivity along c": {"r²SCAN+rVV10": 1.09, "r²SCAN": 1.06, "PBEsol": 1.34, "LDA": 1.39, "HSE06": 0.99, "methods_agree_on_the_sign": "yes"}, "the wurtzite phase's e33, in C/m²": {"r²SCAN+rVV10": 0.1, "r²SCAN": 0.1, "PBEsol": 0.17, "LDA": 0.21, "HSE06": 0.1, "methods_agree_on_the_sign": "yes"}, "the wurtzite phase's d33 with its plane clamped, in pm/V": {"r²SCAN+rVV10": 2.4, "r²SCAN": 2.17, "PBEsol": 3.84, "LDA": 4.4, "HSE06": 2.44, "methods_agree_on_the_sign": "yes"}, "the wurtzite phase's thickness coupling kt², in %": {"r²SCAN+rVV10": 2.4, "r²SCAN": 2.2, "PBEsol": 4.0, "LDA": 4.6, "HSE06": 2.6, "methods_agree_on_the_sign": "yes"}, "the wurtzite phase's C33, in GPa": {"r²SCAN+rVV10": -28, "r²SCAN": -27, "PBEsol": -29, "LDA": -32, "HSE06": -28, "methods_agree_on_the_sign": "yes"}}, "r²SCAN+rVV10_structure_of_the_wurtzite_phase": {"cell_A": [[9.835, 0.0, 0.0], [0.0, 11.357, 0.0], [0.0, 0.0, 9.921]], "fractional_positions": {"Al": "0.0008 0.0103 0.0025; 0.1666 0.2481 0.9240; 0.9634 0.1413 0.2725; 0.9950 0.0017 0.5103; 0.1569 0.2531 0.5171; 0.9864 0.1659 0.7531; 0.1616 0.4240 0.7516; 0.9957 0.6683 0.2617; 0.1593 0.9183 0.2577; 0.9905 0.4956 0.5091; 0.9958 0.6702 0.7480; 0.1656 0.9225 0.7522; 0.5114 0.4097 0.2615; 0.5093 0.2497 0.4989; 0.3411 0.4969 0.0101; 0.5043 0.7483 0.9999; 0.5101 0.9163 0.2581; 0.5141 0.7533 0.5078; 0.5029 0.9127 0.7479; 0.8332 0.2467 0.0025; 0.6658 0.1612 0.2597; 0.6738 0.9982 0.5079; 0.8285 0.2513 0.5093; 0.6755 0.1646 0.7525; 0.8309 0.4144 0.7559; 0.6596 0.4999 0.0013; 0.8346 0.9154 0.2600; 0.6765 0.5032 0.5095; 0.8317 0.7507 0.5100; 0.6737 0.6685 0.7534; 0.8388 0.9209 0.7509", "Sc": "0.1639 0.4036 0.2382; 0.9971 0.4985 0.9883; 0.1620 0.7573 0.0004; 0.1614 0.7548 0.4949; 0.3330 0.0033 0.0164; 0.5005 0.2534 0.0086; 0.3361 0.0075 0.4629; 0.3420 0.1595 0.7202; 0.5055 0.4177 0.7407; 0.3399 0.6744 0.2413; 0.3322 0.4946 0.4847; 0.3358 0.6703 0.7484; 0.6693 0.9996 0.9947; 0.8288 0.4124 0.2480; 0.8336 0.7560 0.9935; 0.6723 0.6694 0.2515", "N": "0.9981 0.9997 0.1965; 0.9956 0.1675 0.4526; 0.1429 0.4068 0.4465; 0.9995 0.0066 0.6979; 0.1444 0.2587 0.7172; 0.9984 0.1723 0.9465; 0.1811 0.4103 0.9546; 0.0029 0.5101 0.1975; 0.1512 0.7551 0.2168; 0.9834 0.6562 0.4545; 0.1461 0.9281 0.4452; 0.9962 0.5009 0.7083; 0.1536 0.7584 0.7086; 0.9990 0.6671 0.9354; 0.1558 0.9315 0.9440; 0.3340 0.9768 0.2270; 0.5260 0.2562 0.2114; 0.3285 0.1889 0.4963; 0.5211 0.4143 0.4572; 0.3359 0.9795 0.6904; 0.5250 0.2443 0.6926; 0.3257 0.1708 0.9393; 0.4986 0.4278 0.9485; 0.3428 0.4870 0.2116; 0.5114 0.7638 0.1880; 0.3500 0.6762 0.4555; 0.5243 0.9110 0.4481; 0.3180 0.4955 0.6927; 0.5186 0.7521 0.6973; 0.3408 0.6600 0.9693; 0.4979 0.9044 0.9384; 0.6735 0.9996 0.2072; 0.8388 0.2345 0.1946; 0.6742 0.1616 0.4517; 0.8315 0.4129 0.4587; 0.6721 0.9996 0.7025; 0.8336 0.2511 0.6985; 0.6785 0.1716 0.9409; 0.8175 0.4082 0.9507; 0.6569 0.4982 0.1918; 0.8477 0.7595 0.2032; 0.6730 0.6660 0.4607; 0.8372 0.9168 0.4540; 0.6852 0.5090 0.6988; 0.8349 0.7557 0.7041; 0.6594 0.6602 0.9461; 0.8499 0.9289 0.9389"}}, "run_times": ["one phase's search with PET-MAD, and its r²SCAN+rVV10 relaxations in our DFT code, 2 runs (94 atoms): 1,751 to 3,149 s each on 8 vCPUs (Intel Xeon).", "r²SCAN+rVV10 relaxations and responses to fields and strains, for 1 phase, in our DFT code (94 atoms): 61 s on one H100.", "the phases relaxed again in r²SCAN, in our DFT code, with steps from PET-MAD (94 atoms): 152 s on 8 vCPUs (Intel Xeon).", "r²SCAN relaxations and responses to fields and strains, for 1 phase, in our DFT code (94 atoms): 39 s on one H100.", "the phases relaxed again in PBEsol, in our DFT code, with steps from PET-MAD (94 atoms): 145 s on 8 vCPUs (Intel Xeon).", "PBEsol relaxations and responses to fields and strains, for 1 phase, in our DFT code (94 atoms): 35 s on one H100.", "the phases relaxed again in LDA, in our DFT code, with steps from PET-MAD (94 atoms): 43 s on 8 vCPUs (Intel Xeon).", "LDA relaxations and responses to fields and strains, for 1 phase, in our DFT code (94 atoms): 30 s on one H100.", "HSE06 relaxations and responses to fields and strains, for 1 phase, in our DFT code (94 atoms): 145 s on one H100."]}